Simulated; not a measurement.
{"formula": "CuBC4N4", "space_group": "P-43m", "property": "Seebeck coefficient against doping and temperature", "of": {"carriers": "holes"}, "method": {"name": "Boltzmann equation at a constant relaxation time, on HSE06's bands with spin–orbit coupling, as our own script fitted them to its levels and r²SCAN's", "program": "The DFT code and BoltzTraP2 26.3.1", "known_error": "In our only tests with gaps over 1 eV in r²SCAN, on three oxides and TiCoSb, whose gaps reach 2.2 eV, it fell short of all 14 measured coefficients, typically by a third."}, "notes": ["BoltzTraP2 interpolated the bands from 61 k-points that symmetry leaves distinct, and misses further points near the edges by about 1 meV.", "Each mass is that of one parabolic band with as many holes and the same conductivity or Seebeck coefficient.", "While one sign of carrier conducts, the coefficient depends on how the relaxation time changes with energy, and not on its length. The second set of values has scattering in proportion to the density of states, which in doped crystals missed measurements by more, nearly always falling short, and sometimes had the wrong sign.", "Doping only moves the Fermi level in the static crystal's bands, which is crude at 10²¹ per cm³. Phonon drag and polarons are left out, and whether the crystal can be so doped or so heated isn't calculated.", "The remaining notes are on the crystal's structure and ground state.", "The gap in r²SCAN is typically 20 to 30% too narrow, by our tests."], "caution": "Some of these results are doubtful; see the notes after them.", "values": {"net_doping_per_cm3": [1e+18, 1e+19, 1e+20, 1e+21], "seebeck_coefficient_microvolt_per_K": {"300 K": [806, 607, 409, 214], "600 K": [864, 665, 467, 269], "900 K": [889, 690, 492, 293]}, "seebeck_coefficient_with_scattering_by_density_of_states_microvolt_per_K": {"300 K": [761, 563, 366, 183], "600 K": [848, 650, 451, 256], "900 K": [882, 683, 485, 287]}, "conductivity_over_relaxation_time_1e18_per_ohm_m_s": {"300 K": [0.0026, 0.026, 0.25, 2.3], "600 K": [0.0016, 0.016, 0.16, 1.6], "900 K": [0.0012, 0.012, 0.12, 1.2]}, "fermi_level_below_the_valence_band_top_eV": {"300 K": [-0.19, -0.13, -0.07, -0.01], "600 K": [-0.43, -0.31, -0.19, -0.07], "900 K": [-0.69, -0.51, -0.33, -0.15]}, "conductivity_mass_in_electron_masses": {"300 K": [11, 11, 11, 12], "600 K": [17, 17, 17, 18], "900 K": [23, 23, 23, 24]}, "seebeck_mass_in_electron_masses": {"300 K": [11, 11, 11, 11], "600 K": [8.8, 8.8, 8.8, 8.5], "900 K": [7.1, 7.1, 7.1, 6.9]}, "highest_power_factor_over_relaxation_time_1e10_W_per_m_K2_s": {"300 K": 11, "600 K": 11, "900 K": 10}, "doping_at_that_power_factor_per_cm3": {"300 K": 1e+21, "600 K": 1e+21, "900 K": 1e+21}, "seebeck_coefficient_at_that_power_factor_microvolt_per_K": {"300 K": 214, "600 K": 269, "900 K": 293}, "gap_of_these_bands_eV": 4.75}, "structure": {"cell": {"a": 5.385}, "sites": [["Cu", "1a", 0, 0, 0], ["B", "1b", 0.5, 0.5, 0.5], ["C", "4e", 0.3303, 0.3303, 0.3303], ["N", "4e", 0.2067, 0.2067, 0.2067]], "relaxed_in": "r²SCAN", "starting_structure": "a measured one from the Crystallography Open Database"}, "ground_state": {"method": "r²SCAN", "program": "dft", "energy_above_hull_meV_per_atom": 492, "magnetic_order": "none"}, "notes_on_the_results": {"notes": ["The holes are so heavy that they may hop rather than move in bands, which the calculation assumes.", "The bands are r²SCAN's, corrected by a fit to HSE06's own levels at 54 k-points. Near the edges the fit misses a point that is left out of it by about 1 meV, on average.", "The bands have a gap of 4.75 eV, against a gap of 3.40 eV in r²SCAN with spin–orbit coupling.", "Within 0.3 eV of their top, the valence bands have maxima at M (3 valleys), at M (3 valleys, 0.11 eV lower), at X (3 valleys, in one spin–orbit branch, 0.15 eV lower) and at a point near k = (0.5, 0.18, 0.18) (3 valleys, 0.19 eV lower). Here k is in the reciprocal axes of the conventional cell. Valleys with a barrier of under 15 meV between them count as one. Where the coupling parts the spins, a valley that is named for a point may lie beside it.", "The highest power factor is sought among the dopings of 10¹⁷ to 10²¹ per cm³ that give the coefficient the carriers' own sign, and leave the Fermi level within 0.5 eV of the gap. At 300, 600 and 900 K it is still rising at one of those limits."]}, "run_times": {"this_property": ["r²SCAN+SOC single point with band energies, 3 runs (10 atoms, 54 k-points): from 11 s (bands at 4 k-points) to 20 s (bands at 19 k-points) on 4 vCPUs (AMD EPYC), summing to 44 s.", "r²SCAN+SOC single point with band energies (10 atoms, 54 k-points, bands at 86 k-points): 16 s on 16 vCPUs (AMD EPYC).", "Gaussian-process model of a hybrid's correction to the bands, 3 runs: 1 to 3 s each on 4 vCPUs (AMD EPYC), summing to 6 s.", "HSE06+SOC single point with band energies, 2 runs (10 atoms, 32 k-points, light settings): 70 s (bands at 20 k-points) and 1.7 min (bands at 28 k-points) on 16 vCPUs (AMD EPYC).", "BoltzTraP2, band interpolation and Boltzmann transport (10 atoms, 20 bands, 61 irreducible k-points): 9 s on 4 vCPUs (AMD EPYC).", "BoltzTraP2, band interpolation and search for valleys (10 atoms, 20 bands, 61 irreducible k-points): 4 s on 4 vCPUs (AMD EPYC).", "Together these used 55 vCPU-minutes."]}}